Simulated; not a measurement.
{"formula": "MgAl2Se4", "space_group": "R-3m", "property": "point defect", "of": {"defect": "Li on Mg's site"}, "method": {"name": "HSE06 supercell at one k-point, with the atoms held where r²SCAN+rVV10 left them after a search in PBEsol, and corrected for its size", "program": "VASP 6.6.1, with our DFT code for the band gap and the permittivities, and pydefect 0.10.1 for the correction", "known_error": "Only two deep acceptors' levels were checked, which were 0.06 and 0.13 eV deeper than measured; it binds localised holes less deeply than our study in r²SCAN, by up to 2 eV in the widest gaps."}, "notes": ["Charges from +1 to −1 were calculated, in a supercell of 49 atoms whose images lie 10.3 Å apart. There, at one mean-value k-point, away from Γ, VASP relaxed nine defect structures with PBEsol, and then, with r²SCAN+rVV10, the best at each charge that the defect held. A relaxation stops, often at its first step in the second functional, once it is predicted to gain under 4 meV more in the first or 8 meV in the second, and that gain is counted. One that runs out of steps may have up to 50 meV left. The size correction (after Kumagai and Oba) uses a static permittivity of 6.4 to 9.0 by axis.", "Only the nearest neighbours are listed, so longer bonds may be left out.", "The remaining notes are on the crystal's structure and ground state.", "The gap in r²SCAN+rVV10 is typically 20 to 30% too narrow, by our tests."], "caution": "The crystal's structure or ground state is in some doubt; see the notes after the results.", "values": {"host_band_gap_eV": 2.08, "stable_charges": [0, -1], "further_charges_may_be_stable": true, "transition_levels": [{"charges": "0/-1", "above_valence_band_eV": 0.39, "below_conduction_band_eV": 1.69}]}, "structure": {"cell": {"a": 3.875, "c": 38.693}, "sites": [["Mg", "3a", 0, 0, 0], ["Al", "6c", 0, 0, 0.2372], ["Se", "6c", 0, 0, 0.1234], ["Se", "6c", 0, 0, 0.2962]], "relaxed_in": "r²SCAN+rVV10", "starting_structure": "a calculated one from the Materials Project"}, "ground_state": {"method": "r²SCAN+rVV10", "program": "our DFT code", "energy_above_hull_meV_per_atom": 23, "magnetic_order": "none"}, "notes_on_the_results": {"notes": ["VASP then ran HSE06 on four of the defect's structures and on the perfect cell, with the atoms held. Those are the states that were stable in r²SCAN or might become so, and the hybrid hasn't tested any other charge. The valence-band top is the perfect cell's highest level, moved by r²SCAN's step from its k-point to the true top, and the gap of 2.1 eV is HSE06's by our DFT code.", "As the Fermi level rises through the gap, the defect's charge goes from 0 to −1. (0/−1) lies 0.39 eV above the valence-band top and 1.69 eV below the conduction-band bottom. No positive state was found to be stable in the gap (but no starting structure put a second hole into the first one's distortion).", "Counting from the valence-band top, the study from r²SCAN+rVV10's energies, in the same gap, has (0/−1) at 0.64 eV. That study's energy at a charge of 0 isn't plain r²SCAN's, whose self-interaction tends to spread a carrier. The trapped hole's energy is taken from its orbital, as calculated in the same structure without that carrier.", "At a charge of −1, it has 6 Se at 2.61 Å, where Mg had 6 Se at 2.66 Å. At a charge of 0, with one unpaired electron, it has 6 Se at 2.59 to 2.65 Å, where Mg had 6 Se at 2.66 Å.", "With self-interaction taken out, the study in r²SCAN traps a hole 0.64 eV from the valence-band top, at a charge of 0. Methods can differ by half an eV or more on such a carrier, even on one structure.", "The remaining notes are on the crystal's structure and ground state.", "The crystal lies 23 meV per atom above another structure of this formula, one built by analogy with a form of ZnAl₂Se₄, in space group I-4."]}, "run_times": {"this_property": ["Our DFT code, r²SCAN single point, 2 runs (7 atoms): 10 s (256 k-points) and 11 s (64 k-points) on 4 vCPUs.", "Our DFT code, r²SCAN single point with band energies, 3 runs (7 atoms): from 6 s (128 k-points, bands at 4 k-points) to 9 s (64 k-points, bands at 59 k-points) on 4 vCPUs, summing to 23 s.", "Our DFT code, HSE06 single point with band energies (7 atoms, 64 k-points, bands at 2 k-points): 21 s on 16 vCPUs (AMD EPYC).", "Our DFT code, r²SCAN DFPT Γ-point phonons, permittivity and Born charges with their ground state (7 atoms, 98 k-points, 392-point k-mesh for the density and further k-points of its own for the field's response): 3.4 min on 4 vCPUs (Intel Xeon Platinum 8259CL).", "pydefect, finite-size charge corrections, 18 runs: 2 to 4 s each on 4 vCPUs (Intel Xeon), summing to 45 s.", "Its runs, timed or not, include those on the perfect crystal, and the semilocal search for the defect's structures."]}}